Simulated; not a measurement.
{"series": "Mn_W in monolayer WSe₂", "what_changes": "the biaxial strain", "about": "These values are gathered from the members' own records, and the series may have further members that aren't given here. A pair of members is compared in the methods that have both. The methods disagree on it if two put it in opposite orders, each by more than any stated margin, and it's otherwise too close to tell if one is within that margin. Signs are counted likewise. A percentage is null where the mean size is within the margin. Agreement between methods doesn't show that they're right.", "quantities": [{"quantity": "the neutral defect's formation energy, with every element from its own phase, in eV", "methods_and_checks": ["Plane-wave DFT, of single defects or pairs in free-standing monolayers, in cells of 72 to 252 sites at Γ, with no spin–orbit coupling. Each charge's lowest shape and spin was searched for, and charged cells are corrected to a lone defect. HSE06, r²SCAN+rVV10 and rev-vdW-DF2 are relaxed on their own lattices. The screened hybrid, whose exact exchange follows the sheet's screening, is a single point on HSE06's structure. X_Y is X on a site of Y, v a vacancy, ad an adatom and i an interstitial. The levels missed their lab check, by about 15% of the gap against 12 that were measured on substrates, and ordered those no better than chance. HSE06's type of doping was right in 24 of 26 cases. No formation energy was checked against a measurement."], "members": [{"member": "-2%", "note": "Its reservoir is a metal that HSE06 suits poorly.", "HSE06": 2.18, "r²SCAN+rVV10": 1.37, "rev-vdW-DF2": 1.25}, {"member": "0%", "note": "Its reservoir is a metal that HSE06 suits poorly.", "HSE06": 2.01, "r²SCAN+rVV10": 1.37, "rev-vdW-DF2": 1.32}, {"member": "+2%", "note": "Its reservoir is a metal that HSE06 suits poorly.", "HSE06": 1.76, "r²SCAN+rVV10": 1.29, "rev-vdW-DF2": 1.34}, {"member": "+4%", "note": "Its reservoir is a metal that HSE06 suits poorly.", "HSE06": 1.42, "r²SCAN+rVV10": 1.14, "rev-vdW-DF2": 1.34}], "agreement": {"margin": 0.1, "all methods": {"on_each_member's_sign": {"agree": 4, "disagree": 0}, "on_each_pair's_order": {"agree": 0, "disagree": 0, "too_close_to_tell": 6}}, "r²SCAN+rVV10 against HSE06": {"on_each_member's_sign": {"agree": 4, "disagree": 0}, "on_each_pair's_order": {"agree": 3, "disagree": 0, "too_close_to_tell": 3}, "mean_difference": -0.55, "mean_absolute_difference_as_percent_of_the_mean_size": 29.9, "mean_absolute_difference_in_changes_between_members_as_percent_of_their_mean_size": 69.6}, "rev-vdW-DF2 against HSE06": {"on_each_member's_sign": {"agree": 4, "disagree": 0}, "on_each_pair's_order": {"agree": 0, "disagree": 0, "too_close_to_tell": 6}, "mean_difference": -0.53, "mean_absolute_difference_as_percent_of_the_mean_size": 28.8, "mean_absolute_difference_in_changes_between_members_as_percent_of_their_mean_size": 111.5}}}, {"quantity": "the (+1/0) level, in eV above the middle of each method's own gap", "methods_and_checks": ["Plane-wave DFT, of single defects or pairs in free-standing monolayers, in cells of 72 to 252 sites at Γ, with no spin–orbit coupling. Each charge's lowest shape and spin was searched for, and charged cells are corrected to a lone defect. HSE06, r²SCAN+rVV10 and rev-vdW-DF2 are relaxed on their own lattices. The screened hybrid, whose exact exchange follows the sheet's screening, is a single point on HSE06's structure. X_Y is X on a site of Y, v a vacancy, ad an adatom and i an interstitial. The levels missed their lab check, by about 15% of the gap against 12 that were measured on substrates, and ordered those no better than chance. HSE06's type of doping was right in 24 of 26 cases. No formation energy was checked against a measurement."], "members": [{"member": "-2%", "note": "HSE06's gap is 2.15 eV.", "HSE06": -0.54, "screened hybrid": -0.51, "r²SCAN+rVV10": -0.49, "rev-vdW-DF2": -0.29}, {"member": "0%", "note": "HSE06's gap is 2.08 eV.", "HSE06": -0.61, "screened hybrid": -0.46, "r²SCAN+rVV10": -0.5, "rev-vdW-DF2": -0.37}, {"member": "+2%", "note": "HSE06's gap is 1.79 eV.", "HSE06": -0.57, "screened hybrid": -0.43, "r²SCAN+rVV10": -0.4, "rev-vdW-DF2": -0.31}, {"member": "+4%", "note": "HSE06's gap is 1.49 eV.", "HSE06": -0.55, "screened hybrid": -0.44, "r²SCAN+rVV10": -0.38, "rev-vdW-DF2": -0.29}], "agreement": {"margin": 0.1, "all methods": {"on_each_member's_sign": {"agree": 4, "disagree": 0}, "on_each_pair's_order": {"agree": 0, "disagree": 0, "too_close_to_tell": 6}}, "screened hybrid against HSE06": {"on_each_member's_sign": {"agree": 4, "disagree": 0}, "on_each_pair's_order": {"agree": 0, "disagree": 0, "too_close_to_tell": 6}, "mean_difference": 0.107, "mean_absolute_difference_as_percent_of_the_mean_size": 18.9, "mean_absolute_difference_in_changes_between_members_as_percent_of_their_mean_size": null}, "r²SCAN+rVV10 against HSE06": {"on_each_member's_sign": {"agree": 4, "disagree": 0}, "on_each_pair's_order": {"agree": 0, "disagree": 0, "too_close_to_tell": 6}, "mean_difference": 0.125, "mean_absolute_difference_as_percent_of_the_mean_size": 22.0, "mean_absolute_difference_in_changes_between_members_as_percent_of_their_mean_size": null}, "rev-vdW-DF2 against HSE06": {"on_each_member's_sign": {"agree": 4, "disagree": 0}, "on_each_pair's_order": {"agree": 0, "disagree": 0, "too_close_to_tell": 6}, "mean_difference": 0.253, "mean_absolute_difference_as_percent_of_the_mean_size": 44.5, "mean_absolute_difference_in_changes_between_members_as_percent_of_their_mean_size": null}}}, {"quantity": "the (0/-1) level, in eV above the middle of each method's own gap", "methods_and_checks": ["Plane-wave DFT, of single defects or pairs in free-standing monolayers, in cells of 72 to 252 sites at Γ, with no spin–orbit coupling. Each charge's lowest shape and spin was searched for, and charged cells are corrected to a lone defect. HSE06, r²SCAN+rVV10 and rev-vdW-DF2 are relaxed on their own lattices. The screened hybrid, whose exact exchange follows the sheet's screening, is a single point on HSE06's structure. X_Y is X on a site of Y, v a vacancy, ad an adatom and i an interstitial. The levels missed their lab check, by about 15% of the gap against 12 that were measured on substrates, and ordered those no better than chance. HSE06's type of doping was right in 24 of 26 cases. No formation energy was checked against a measurement."], "members": [{"member": "-2%", "note": "HSE06's gap is 2.15 eV.", "HSE06": 0.33, "screened hybrid": 0.37, "r²SCAN+rVV10": 0.41, "rev-vdW-DF2": 0.6}, {"member": "0%", "note": "HSE06's gap is 2.08 eV.", "HSE06": 0.33, "screened hybrid": 0.36, "r²SCAN+rVV10": 0.37, "rev-vdW-DF2": 0.5}, {"member": "+2%", "note": "HSE06's gap is 1.79 eV.", "HSE06": 0.43, "screened hybrid": 0.45, "r²SCAN+rVV10": 0.43, "rev-vdW-DF2": 0.52}, {"member": "+4%", "note": "HSE06's gap is 1.49 eV.", "HSE06": 0.46, "screened hybrid": 0.49, "r²SCAN+rVV10": 0.44, "rev-vdW-DF2": 0.47}], "agreement": {"margin": 0.1, "all methods": {"on_each_member's_sign": {"agree": 4, "disagree": 0}, "on_each_pair's_order": {"agree": 0, "disagree": 1, "too_close_to_tell": 5}}, "screened hybrid against HSE06": {"on_each_member's_sign": {"agree": 4, "disagree": 0}, "on_each_pair's_order": {"agree": 2, "disagree": 0, "too_close_to_tell": 4}, "mean_difference": 0.03, "mean_absolute_difference_as_percent_of_the_mean_size": 7.7, "mean_absolute_difference_in_changes_between_members_as_percent_of_their_mean_size": null}, "r²SCAN+rVV10 against HSE06": {"on_each_member's_sign": {"agree": 4, "disagree": 0}, "on_each_pair's_order": {"agree": 0, "disagree": 0, "too_close_to_tell": 6}, "mean_difference": 0.025, "mean_absolute_difference_as_percent_of_the_mean_size": 9.0, "mean_absolute_difference_in_changes_between_members_as_percent_of_their_mean_size": null}, "rev-vdW-DF2 against HSE06": {"on_each_member's_sign": {"agree": 4, "disagree": 0}, "on_each_pair's_order": {"agree": 0, "disagree": 1, "too_close_to_tell": 5}, "mean_difference": 0.135, "mean_absolute_difference_as_percent_of_the_mean_size": 34.8, "mean_absolute_difference_in_changes_between_members_as_percent_of_their_mean_size": null}}}]}